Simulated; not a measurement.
{"formula": "CaMn2O4", "space_group": "Pbcm", "property": "the elastic constants, and the bulk, shear and Young's moduli, in HSE06", "method": {"name": "small strains in HSE06, starting from the crystal as relaxed in HSE06", "program": "dft", "run_in": "HSE06", "as_run": ["The DFT code strained the relaxed crystal in HSE06. Its stresses aren't corrected for its coarse k-mesh, since we make no such correction for a magnetic insulator."], "by_quantity": ["bulk modulus: HSE06, Hill's mean"], "in_general": "The crystal is relaxed in HSE06, with D3 dispersion if its ground state is in HSE06+D3 or has layers, chains or molecules, and strained slightly along each independent direction, in its magnetic order. Each cell's atoms are relaxed on a coarse k-mesh, and r²SCAN's change of stress on a fine one corrects for that, except in magnetic, correlated or nearly gapless insulators. The moduli are Hill's means at 0 K. The DFT code relaxes the crystal and each strained cell's atoms, and gives the stresses. Our own scripts combine them and fit the constants."}, "notes": ["The DFT code strained the relaxed crystal in HSE06. Its stresses aren't corrected for its coarse k-mesh, since we make no such correction for a magnetic insulator."], "values": {"bulk_modulus_in_HSE06_in_GPa": 118, "shear_modulus_in_HSE06_in_GPa": 78, "Young's_modulus_in_HSE06_in_GPa": 192}, "structure": {"cell": {"a": 3.173, "b": 9.99, "c": 9.657}, "sites": [["Ca", "4d", 0.1728, 0.1493, 0.25], ["Mn", "8e", 0.3035, 0.612, 0.5683], ["O", "4c", 0.0746, 0.25, 0], ["O", "4d", 0.316, 0.8171, 0.25], ["O", "8e", 0.3069, 0.5281, 0.1073]], "relaxed_in": "HSE06", "starting_structure": "a measured one from the Crystallography Open Database"}, "notes_on_the_results": {"notes": ["Elastic constants in GPa (atoms relaxed under strains of about 1%, x along a and y in the plane of a and b): C₁₁ = 182, C₁₂ = 42.9, C₁₃ = 55.0, C₂₂ = 214, C₂₃ = 98.2, C₃₃ = 320, C₄₄ = 100, C₅₅ = 61.0, C₆₆ = 66.2.", "A polycrystal, by Hill's mean: bulk modulus 118 GPa, shear modulus 78.0 GPa, Young's modulus 192 GPa, Poisson's ratio 0.23."]}, "run_times": {"this_calculation": ["HSE06 relaxation in a fixed cell for the elastic constants, 7 runs (56 atoms, 8 k-points, spin-polarised): from 57 s (3 steps) to 2.9 min (6 steps) on 32 vCPUs, summing to 11 min."]}}